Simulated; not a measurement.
{"material": "amorphous TiO₂ on monolayer WS₂", "family": "amorphous insulators on monolayer channels", "design": {"channel": "WS2", "host": "Ti", "guest": null, "share": 0.1, "nitrogen": 0}, "what": "one periodic stack of amorphous TiO₂ and monolayer WS₂, with two interfaces", "formula": "Ti38W12H8O80S24", "method": "A stack is periodic, with one perfect trigonal prismatic sheet of 12 formula units between the two faces of a film of the insulator. The film was melted and quenched alone by the learned potential PET-MAD, with every mass set to 25 u, and four hydrogens on each face, which extra anions balance (two H₂O in an oxide). Restraints kept it within 21 Å, the anions apart, and each hydrogen on an anion near its face. That potential, with D3's dispersion, laid the sheet on the film and set the stack's height. Then r²SCAN+rVV10 relaxed its atoms for up to about eight steps at Γ, and r²SCAN at one other k-point lined up the sheet and the film's middle by the potentials at their atoms. The insulator's edges are medians over 6 cells of the glass alone, which PET-MAD quenched and r²SCAN relaxed. They are from PBE0 with 1/ε∞ of exact exchange, in one snapshot of PET-MAD's zero-point and 300 K vibrations. The sheet is cut from the 2H crystal, as r²SCAN+rVV10 relaxes that. Its edges are the free sheet's in HSE06, each moved as spin–orbit coupling moves r²SCAN's. The code is our DFT code, but for the crystal, the spin–orbit shifts and the glass's ε∞, which are VASP's.", "check_against_measurements": {"summary": "This method failed its check, against 20 barriers for holes by photoemission on MoS₂ and WS₂ of one or more layers. A change of insulator was 1.31 eV off (root mean square), where 0.5 was allowed and predicting no change gives 1.28. The values were 1.0 eV off, and the worst, one each of TiO₂ and ZnO, 2.5 eV. Three changes of channel on silica were 0.95 eV off, against 0.57. Six conduction edges by internal photoemission were from 0.4 eV too low to 1.4 eV too high. These figures are from before hydrogen was tethered to the anions in the melt. The channel's gap, which the barrier for electrons subtracts, is unchecked, as are the density, the permittivity and the bonds.", "properties": {}}, "caveats": ["The barriers rest on the dipoles of the film's faces, which the potential and the assumed amount of hydrogen set, and the standard errors leave that out. The potential feels no long-range field, and nothing keeps a film unpolarised. So a stack's barriers are for the film's middle, between faces whose own can differ by 2 eV. An insulator that is grown on a sheet may meet it quite differently, and its screening of the sheet's gap isn't included.", "A stack has a gap if r²SCAN gives it over 0.3 eV at its one k-point. The others are averaged in, and the mean is unsound if they are the majority.", "By our own rule, a cell is partly crystallised if its cations' strongest Bragg peak is over half a perfect crystal's. Glassy ones have 0.15 to 0.4 of it, and some lie between.", "The hybrid's gaps of these glasses can miss those of real films by about 2 eV either way. Silica's is 9.9 eV against a measured 8.9 (Afanas'ev and Stesmans, 2000).", "The quick quench leaves defects in some films, such as molecules of water, or silicon with under four anions."], "this_stack": {"electron_barrier_ev": 0.202, "hole_barrier_ev": 2.37, "r2scan_gap_at_one_k_point_ev": 1.696}, "mean_of_all_stacks": {"electron_barrier_ev": -0.002, "hole_barrier_ev": 2.573, "percent_with_a_gap": 100.0}, "partly_crystallised": false, "strongest_bragg_peak_of_the_cations": 0.256, "closest_pair_across_without_hydrogen": {"atoms": "S–O", "angstrom": 2.84}, "hydrogens_on_no_anion": 0, "oxygens_with_two_or_more_hydrogens": 1, "quench_ps": 14.1, "structure_from_learned_potential": {"lattice_angstrom": [[10.97, 0.0, 0.0], [-5.485, 9.5, 0.0], [0.0, 0.0, 22.564]], "sites_fractional": [["W", 0.1777, 0.6841, 0.0574], ["S", 0.8455, 0.3517, 0.988], ["S", 0.8433, 0.3519, 0.1267], ["W", 0.3453, 0.0181, 0.0573], ["S", 0.0115, 0.6846, 0.9878], ["S", 0.0104, 0.6845, 0.1262], ["W", 0.1779, 0.1859, 0.058], ["S", 0.8451, 0.8521, 0.9876], ["S", 0.8449, 0.8523, 0.1255], ["W", 0.3446, 0.518, 0.0578], ["S", 0.0101, 0.1862, 0.9902], ["S", 0.0108, 0.1847, 0.1275], ["W", 0.512, 0.8514, 0.0568], ["S", 0.1776, 0.5173, 0.9885], ["S", 0.1784, 0.5192, 0.1273], ["W", 0.5109, 0.3511, 0.0572], ["S", 0.1781, 0.018, 0.9889], ["S", 0.1775, 0.0184, 0.1258], ["W", 0.678, 0.6847, 0.057], ["S", 0.3441, 0.3514, 0.9886], ["S", 0.3451, 0.3516, 0.1271], ["W", 0.8438, 0.0185, 0.0574], ["S", 0.511, 0.6839, 0.9878], ["S", 0.5125, 0.6855, 0.1266], ["W", 0.6777, 0.1843, 0.0569], ["S", 0.3442, 0.8512, 0.9881], ["S", 0.3454, 0.8513, 0.1258], ["W", 0.8442, 0.5179, 0.057], ["S", 0.5105, 0.1842, 0.9877], ["S", 0.511, 0.1845, 0.1264], ["W", 0.0108, 0.8508, 0.057], ["S", 0.6779, 0.5182, 0.9877], ["S", 0.6777, 0.518, 0.1258], ["W", 0.011, 0.3521, 0.0585], ["S", 0.6782, 0.0181, 0.9873], ["S", 0.6771, 0.0181, 0.1265], ["Ti", 0.2511, 0.3693, 0.6488], ["O", 0.8846, 0.7429, 0.7249], ["O", 0.156, 0.5225, 0.4239], ["Ti", 0.139, 0.2425, 0.3392], ["Ti", 0.6349, 0.2506, 0.7345], ["O", 0.6335, 0.6935, 0.5241], ["O", 0.6521, 0.973, 0.3964], ["O", 0.5366, 0.5346, 0.2953], ["O", 0.5543, 0.2844, 0.3419], ["O", 0.1432, 0.1747, 0.8856], ["O", 0.4225, 0.981, 0.3303], ["Ti", 0.7957, 0.5508, 0.6954], ["O", 0.3002, 0.3657, 0.4916], ["O", 0.3245, 0.0295, 0.8281], ["O", 0.368, 0.572, 0.6359], ["Ti", 0.9068, 0.6146, 0.3818], ["O", 0.5093, 0.9911, 0.5134], ["O", 0.6738, 0.6326, 0.6611], ["O", 0.3285, 0.7559, 0.8485], ["O", 0.981, 0.2686, 0.3616], ["O", 0.5051, 0.9498, 0.6381], ["Ti", 0.7053, 0.3356, 0.5144], ["O", 0.0394, 0.67, 0.3237], ["O", 0.5711, 0.7888, 0.7117], ["Ti", 0.9924, 0.918, 0.3998], ["Ti", 0.6636, 0.9608, 0.6671], ["O", 0.227, 0.747, 0.6372], ["O", 0.2994, 0.2897, 0.8018], ["O", 0.7912, 0.5254, 0.5271], ["O", 0.6687, 0.5409, 0.7635], ["O", 0.1857, 0.9581, 0.355], ["Ti", 0.2064, 0.5927, 0.6074], ["O", 0.8813, 0.8603, 0.3372], ["Ti", 0.4778, 0.3106, 0.6185], ["O", 0.4234, 0.3977, 0.6918], ["Ti", 0.9595, 0.3474, 0.4245], ["O", 0.087, 0.1219, 0.4098], ["Ti", 0.699, 0.7266, 0.7508], ["Ti", 0.146, 0.1983, 0.4868], ["O", 0.8348, 0.4216, 0.7359], ["Ti", 0.0978, 0.249, 0.8065], ["Ti", 0.6624, 0.0431, 0.4709], ["Ti", 0.4684, 0.4317, 0.7693], ["O", 0.008, 0.2715, 0.4852], ["Ti", 0.7041, 0.6987, 0.3048], ["O", 0.1996, 0.8684, 0.2364], ["O", 0.5063, 0.4654, 0.5753], ["O", 0.3254, 0.2655, 0.3581], ["O", 0.428, 0.1241, 0.6972], ["O", 0.5913, 0.8031, 0.2996], ["Ti", 0.3558, 0.0187, 0.5144], ["O", 0.8081, 0.9664, 0.7334], ["O", 0.2376, 0.8444, 0.4887], ["Ti", 0.8064, 0.8701, 0.5319], ["O", 0.2111, 0.0764, 0.5064], ["O", 0.5322, 0.239, 0.5543], ["O", 0.8604, 0.1206, 0.639], ["Ti", 0.9341, 0.2233, 0.5673], ["O", 0.448, 0.5512, 0.407], ["O", 0.9886, 0.7593, 0.4316], ["O", 0.0852, 0.5955, 0.5397], ["O", 0.8189, 0.3028, 0.5619], ["O", 0.6696, 0.1066, 0.7213], ["O", 0.5679, 0.4191, 0.4512], ["O", 0.0371, 0.9999, 0.6575], ["Ti", 0.4938, 0.8711, 0.3554], ["O", 0.3401, 0.657, 0.5382], ["Ti", 0.4688, 0.7752, 0.787], ["O", 0.1129, 0.3608, 0.5928], ["O", 0.4952, 0.6142, 0.7915], ["O", 0.9594, 0.8314, 0.5594], ["O", 0.7037, 0.2134, 0.8177], ["O", 0.8048, 0.8072, 0.8166], ["O", 0.3718, 0.8438, 0.7426], ["O", 0.1902, 0.9187, 0.7341], ["Ti", 0.7778, 0.0906, 0.7988], ["O", 0.8593, 0.8935, 0.457], ["Ti", 0.0325, 0.458, 0.7495], ["O", 0.5116, 0.2802, 0.7817], ["O", 0.0786, 0.1288, 0.2757], ["O", 0.4192, 0.1146, 0.4396], ["Ti", 0.2136, 0.8165, 0.7983], ["O", 0.7788, 0.0328, 0.5242], ["Ti", 0.3854, 0.1245, 0.3659], ["O", 0.6151, 0.9147, 0.8211], ["Ti", 0.3077, 0.1174, 0.769], ["O", 0.1516, 0.2669, 0.7098], ["O", 0.941, 0.2327, 0.7525], ["O", 0.7297, 0.5864, 0.362], ["Ti", 0.9808, 0.8658, 0.7864], ["O", 0.391, 0.7603, 0.4198], ["O", 0.2763, 0.2271, 0.6116], ["Ti", 0.1255, 0.018, 0.5884], ["O", 0.0668, 0.8181, 0.8405], ["O", 0.1386, 0.4267, 0.8097], ["Ti", 0.954, 0.6538, 0.559], ["O", 0.8894, 0.4703, 0.4223], ["Ti", 0.9718, 0.099, 0.697], ["O", 0.6939, 0.8539, 0.6082], ["O", 0.9136, 0.1357, 0.8512], ["O", 0.9215, 0.6018, 0.634], ["O", 0.0759, 0.0605, 0.7753], ["O", 0.0951, 0.637, 0.7738], ["O", 0.3151, 0.7148, 0.3157], ["Ti", 0.564, 0.6547, 0.6108], ["O", 0.7419, 0.2315, 0.4545], ["Ti", 0.3015, 0.5739, 0.3701], ["O", 0.7914, 0.6966, 0.2376], ["Ti", 0.4892, 0.5048, 0.4851], ["O", 0.0209, 0.0989, 0.5521], ["Ti", 0.2469, 0.6835, 0.4822], ["O", 0.2779, 0.9858, 0.5965], ["Ti", 0.5229, 0.4255, 0.3608], ["Ti", 0.3443, 0.9272, 0.6714], ["O", 0.2316, 0.4292, 0.3195], ["O", 0.1234, 0.4902, 0.6822], ["Ti", 0.2119, 0.8256, 0.3118], ["O", 0.6422, 0.3669, 0.666], ["H", 0.2017, 0.9525, 0.2223], ["H", 0.5205, 0.7494, 0.2701], ["H", 0.9997, 0.0342, 0.2817], ["H", 0.8928, 0.75, 0.2363], ["H", 0.0527, 0.0966, 0.8974], ["H", 0.2087, 0.141, 0.8793], ["H", 0.3668, 0.8039, 0.8857], ["H", 0.7071, 0.2601, 0.8542]]}, "structure_after_r2scan": {"lattice_angstrom": [[10.97, 0.0, 0.0], [-5.485, 9.5, 0.0], [0.0, 0.0, 22.564]], "sites_fractional": [["W", 0.1854, 0.7143, 0.0594], ["S", 0.8523, 0.381, 0.9898], ["S", 0.8509, 0.3813, 0.1292], ["W", 0.3535, 0.0471, 0.0596], ["S", 0.0186, 0.7141, 0.9898], ["S", 0.0177, 0.7131, 0.1289], ["W", 0.1854, 0.2154, 0.0599], ["S", 0.8532, 0.8822, 0.9892], ["S", 0.8515, 0.8814, 0.1284], ["W", 0.3521, 0.5476, 0.0595], ["S", 0.0182, 0.2167, 0.9915], ["S", 0.0181, 0.2146, 0.1297], ["W", 0.5196, 0.8808, 0.0586], ["S", 0.185, 0.5474, 0.9901], ["S", 0.1862, 0.5487, 0.1294], ["W", 0.5181, 0.3805, 0.0588], ["S", 0.1866, 0.047, 0.9915], ["S", 0.1857, 0.0483, 0.1284], ["W", 0.6858, 0.7142, 0.0587], ["S", 0.351, 0.3808, 0.9897], ["S", 0.3528, 0.3815, 0.1293], ["W", 0.852, 0.0481, 0.0594], ["S", 0.5185, 0.7133, 0.9892], ["S", 0.5198, 0.7146, 0.1286], ["W", 0.6854, 0.2142, 0.0592], ["S", 0.3521, 0.8803, 0.9894], ["S", 0.3544, 0.8804, 0.1284], ["W", 0.8513, 0.5474, 0.059], ["S", 0.5188, 0.2136, 0.9895], ["S", 0.519, 0.2146, 0.1289], ["W", 0.018, 0.88, 0.0596], ["S", 0.685, 0.5472, 0.989], ["S", 0.6837, 0.5463, 0.1279], ["W", 0.0185, 0.3821, 0.0603], ["S", 0.6863, 0.0483, 0.9892], ["S", 0.685, 0.0472, 0.1287], ["Ti", 0.2426, 0.3648, 0.6535], ["O", 0.8812, 0.7266, 0.7226], ["O", 0.1561, 0.5196, 0.4227], ["Ti", 0.14, 0.2365, 0.3395], ["Ti", 0.6301, 0.2364, 0.7334], ["O", 0.6352, 0.6877, 0.5234], ["O", 0.6519, 0.9701, 0.3961], ["O", 0.5347, 0.536, 0.2939], ["O", 0.5535, 0.2845, 0.3404], ["O", 0.1319, 0.1664, 0.8874], ["O", 0.4261, 0.9842, 0.3295], ["Ti", 0.792, 0.5354, 0.6931], ["O", 0.2945, 0.3608, 0.4888], ["O", 0.3243, 0.0089, 0.8283], ["O", 0.3663, 0.5633, 0.6337], ["Ti", 0.9072, 0.6145, 0.3733], ["O", 0.5192, 0.001, 0.5119], ["O", 0.6703, 0.6175, 0.659], ["O", 0.3224, 0.7356, 0.8474], ["O", 0.9805, 0.2557, 0.3639], ["O", 0.4995, 0.9318, 0.6378], ["Ti", 0.6995, 0.3151, 0.5212], ["O", 0.038, 0.6809, 0.3141], ["O", 0.5682, 0.7728, 0.7105], ["Ti", 0.9964, 0.9111, 0.4007], ["Ti", 0.662, 0.9476, 0.6674], ["O", 0.2171, 0.7309, 0.6361], ["O", 0.2948, 0.2714, 0.8034], ["O", 0.7924, 0.5061, 0.5201], ["O", 0.6639, 0.5234, 0.761], ["O", 0.1901, 0.957, 0.3571], ["Ti", 0.2049, 0.5822, 0.604], ["O", 0.8846, 0.8545, 0.3385], ["Ti", 0.4685, 0.3079, 0.6177], ["O", 0.4165, 0.3896, 0.6929], ["Ti", 0.9632, 0.3466, 0.4229], ["O", 0.0901, 0.1164, 0.4108], ["Ti", 0.6959, 0.7094, 0.7497], ["Ti", 0.1424, 0.1922, 0.4876], ["O", 0.8323, 0.4068, 0.7318], ["Ti", 0.094, 0.235, 0.8068], ["Ti", 0.6704, 0.045, 0.4696], ["Ti", 0.464, 0.4165, 0.7708], ["O", 0.0019, 0.2622, 0.4859], ["Ti", 0.7028, 0.6981, 0.3036], ["O", 0.2088, 0.8977, 0.2364], ["O", 0.5024, 0.4587, 0.5727], ["O", 0.3256, 0.2646, 0.3588], ["O", 0.4225, 0.103, 0.7011], ["O", 0.5927, 0.8055, 0.2985], ["Ti", 0.3594, 0.0211, 0.5154], ["O", 0.8025, 0.9537, 0.7339], ["O", 0.243, 0.843, 0.4914], ["Ti", 0.8089, 0.8634, 0.5323], ["O", 0.2123, 0.0726, 0.5081], ["O", 0.5177, 0.2263, 0.5561], ["O", 0.8603, 0.1059, 0.6397], ["Ti", 0.9321, 0.2104, 0.5684], ["O", 0.4435, 0.553, 0.4045], ["O", 0.9914, 0.7471, 0.4294], ["O", 0.0832, 0.5847, 0.5367], ["O", 0.8089, 0.2831, 0.5696], ["O", 0.666, 0.0933, 0.7194], ["O", 0.5595, 0.4206, 0.4477], ["O", 0.0376, 0.9884, 0.6587], ["Ti", 0.4934, 0.8714, 0.3537], ["O", 0.3398, 0.65, 0.5364], ["Ti", 0.4648, 0.7596, 0.7865], ["O", 0.1094, 0.3492, 0.5914], ["O", 0.4937, 0.5996, 0.7913], ["O", 0.9584, 0.8194, 0.5589], ["O", 0.7005, 0.2041, 0.8154], ["O", 0.8009, 0.7896, 0.8149], ["O", 0.3651, 0.8242, 0.7416], ["O", 0.1829, 0.9017, 0.7357], ["Ti", 0.7725, 0.0781, 0.7984], ["O", 0.864, 0.8874, 0.4575], ["Ti", 0.0304, 0.4431, 0.7481], ["O", 0.5075, 0.2662, 0.7821], ["O", 0.0835, 0.1201, 0.2764], ["O", 0.4215, 0.1159, 0.4403], ["Ti", 0.2091, 0.7998, 0.7986], ["O", 0.7762, 0.0224, 0.5245], ["Ti", 0.3884, 0.1258, 0.3664], ["O", 0.6093, 0.9018, 0.8197], ["Ti", 0.3058, 0.1005, 0.771], ["O", 0.1485, 0.2506, 0.7134], ["O", 0.9364, 0.2188, 0.7523], ["O", 0.7261, 0.5859, 0.3609], ["Ti", 0.9791, 0.8487, 0.7853], ["O", 0.3891, 0.7608, 0.4184], ["O", 0.269, 0.2224, 0.6122], ["Ti", 0.1244, 0.0084, 0.5891], ["O", 0.0612, 0.7983, 0.8403], ["O", 0.1351, 0.4138, 0.808], ["Ti", 0.9508, 0.6411, 0.555], ["O", 0.8904, 0.458, 0.3997], ["Ti", 0.9688, 0.0844, 0.6987], ["O", 0.6959, 0.8442, 0.6087], ["O", 0.9062, 0.1199, 0.8505], ["O", 0.9116, 0.5821, 0.629], ["O", 0.0682, 0.0431, 0.777], ["O", 0.0889, 0.6204, 0.7703], ["O", 0.3144, 0.7167, 0.3137], ["Ti", 0.5631, 0.6466, 0.61], ["O", 0.7496, 0.2376, 0.4571], ["Ti", 0.2989, 0.5729, 0.3664], ["O", 0.7963, 0.6985, 0.238], ["Ti", 0.4834, 0.5057, 0.4824], ["O", 0.0146, 0.0843, 0.5526], ["Ti", 0.2484, 0.6821, 0.4802], ["O", 0.2772, 0.9783, 0.5983], ["Ti", 0.522, 0.4256, 0.3596], ["Ti", 0.3405, 0.9115, 0.6711], ["O", 0.2272, 0.4233, 0.3187], ["O", 0.1319, 0.4736, 0.6818], ["Ti", 0.2146, 0.8327, 0.3088], ["O", 0.6319, 0.3518, 0.6658], ["H", 0.1998, 0.98, 0.2294], ["H", 0.5245, 0.7548, 0.2674], ["H", 0.9995, 0.0284, 0.2811], ["H", 0.8976, 0.739, 0.2401], ["H", 0.04, 0.0882, 0.8983], ["H", 0.1994, 0.1344, 0.8843], ["H", 0.3557, 0.7763, 0.8862], ["H", 0.7012, 0.2526, 0.851]]}, "definitions": "The barrier for holes is the channel's valence edge less the insulator's, and that for electrons is the insulator's conduction edge less the channel's. By our own rule, the glass's valence edge passes over one filled level for every 20 anions, which in oxides usually puts it 0.2 to 0.7 eV under the highest, and with nitrogen can put it further. Its conduction edge passes over up to as many empty levels that are spread over fewer than ten atoms.", "run_times": ["r²SCAN and HSE06 on the channel in our DFT code, 2 runs (3 to 12 atoms): 22 to 28 s each on 16 vCPUs (AMD EPYC, Intel Xeon).", "melt, quench and vibrations of the glass with PET-MAD, 6 runs (105 atoms): 1,273 to 3,228 s each on 4 vCPUs (AMD EPYC, Intel Xeon).", "r²SCAN relaxation of the glass in our DFT code, 6 runs (105 atoms): 143 to 1,404 s each on 16 vCPUs (AMD EPYC, Intel Xeon).", "levels of the glass in our DFT code, once with HSE06 and twice with dielectric-dependent PBE0, 6 runs (105 atoms): 282 to 732 s each on 16 vCPUs (AMD EPYC).", "melt and quench of the film with PET-MAD, 16 runs (126 atoms): 887 to 2,590 s each on 4 vCPUs (AMD EPYC, Intel Xeon).", "relaxation of the sheet on the film with PET-MAD and D3, 16 runs (162 atoms): 383 to 640 s each on 4 vCPUs (AMD EPYC).", "r²SCAN+rVV10 relaxation of the stack in our DFT code, 16 runs (162 atoms): 61 to 363 s each on 16 vCPUs (AMD EPYC, Intel Xeon)."]}